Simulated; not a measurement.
{"step": "HI* → H* + I*", "face": "Ni₂Al₃(10-11)", "about": "Part of a network of reactions for the thermal atomic layer deposition of Ni2Al3 on itself. The slab was cut from the crystal at rev-vdW-DF2's lattice (a = 4.023, c = 4.895 Å), and is 8.5 Å thick, with its lowest 56% of atoms held and Al outermost. In rev-vdW-DF2 it had the lowest surface energy of 27 endings of 9 low-index faces that aren't polar, each in its smallest cell, at chemical potentials midway between those of the film's equilibria with its two neighbouring solids. In rev-vdW-DF2's tests of this slab with Cl, CO and an adatom, a finer k-mesh than the energies' moved an energy of adsorption by up to 0.01 eV (0.9%), a wider cell (where the site was the same) by 0.01 eV (0.9%), and more held layers by 0.04 eV (2.9%), where the percentages are of those energies' mean size.", "method": "Plane-wave PAW DFT in our DFT code. rev-vdW-DF2 made the structures and vibrations, from starts that learned potentials proposed, and r²SCAN+rVV10, optB88-vdW and RPBE are single points on those structures. optB88-vdW is close kin to rev-vdW-DF2, so their agreement shows little, and RPBE has no dispersion, so it binds large fragments too weakly. A star marks what is adsorbed. Each fragment is alone in its cell on a clean face, where a film that grows is crowded and rough. Energies are electronic, with no zero-point energy unless they say so. The slab is Al60Ni30, with its lowest 50 atoms held, in a cell of 1.21 nm² by 25 Å, with a dipole correction. Its k-mesh is 2×2 shifted for structures and 3×3 for energies, which are extrapolated from a Gaussian smearing of 0.2 eV. Each energy had a search for lower electronic states. rev-vdW-DF2's also tested for a magnet, and the other methods have spin only where it found one. Wavenumbers are with the slab held still, so by the reduced mass the stretch of a bond to one of its atoms is too low, by up to about half where that atom is much the lighter. Reactants and products are each at their lowest found, and apart, from runs that aren't among those timed here. Free molecules and solids were relaxed in rev-vdW-DF2 too, in cells and meshes of their own, and each method has one cutoff for them and the slab. Atoms count as bonded within 1.22 times the sum of their covalent radii plus 0.1 Å, and hollows of different stacking aren't told apart.", "search": "The learned potential PET-MAD began 18 scans and 40 guesses with the bonds half made, and refined the lowest, which it also tried at 24 other places. Another learned potential climbed from 32 copies of the lowest tops. DFT tried 2 of the lowest paths, and a lower one may exist. Moves between sites and conformers are taken to be faster than the step. One calculator jumped between all these structures, which is the likely cause of any warning on its trajectory's energy.", "known_errors": ["Against 15 barriers of small molecules on Ru, Rh, Ir and NiAl, derived from measurements (three are those of functionals that match molecular beams, one of them RPBE), the mean absolute error was 0.41 eV (46% of the mean size) in rev-vdW-DF2, 0.50 (55%) in r²SCAN+rVV10, 0.35 (39%) in optB88-vdW and 0.16 (18%) in RPBE. On average rev-vdW-DF2 put the 7 from the gas 0.56 eV (77%) too low, the 5 splittings on the surface 0.29 eV (31%) too low and the 3 recombinations 0.28 eV (22%) too high. In rev-vdW-DF2, 29 differences between them of over 0.2 eV (0.87 on average) were 58% off, and 86% had the right sign. So rev-vdW-DF2 missed our pass mark (0.2 eV and 25%, with differences under 50% off and 85% right in sign). RPBE met it. Trends between faces are barely tested. No measured case had a halogen, a precursor or a large ligand, or was on Mo or a silicide.", "A random 162 steps were searched again on PET-MAD alone, about three times as hard and from another seed. In rev-vdW-DF2 its top was over 0.1 eV lower (about 14% of a typical barrier) in 24, and that much higher in 11. Only 10 of the lower ones were converged saddles that lead to the products, and those were at most 0.5 eV lower.", "As a test of the program alone, VASP made r²SCAN+rVV10 single points on the same structures for 1099 steps of smaller fragments without spin. Its barriers differed from our DFT code's by a mean 0.004 eV (0.6% of their mean size), and by at most 0.03."], "outcome": "The top is a saddle that was converged on DFT's forces, with a negative curvature along its mode. DFT relaxations from its two sides gave the structures before and after it. Those could stop at 0.05 eV/Å, so either may be a shelf and no true minimum. The saddle's mode hardly changes the reacting I–H distance, so it's mainly another motion, such as a turn, a slide or an approach to the slab.", "top_above_the_reactants_eV": {"rev-vdW-DF2": 0.02, "r²SCAN+rVV10": 0.01, "optB88-vdW": 0.02, "RPBE": 0.05, "range": "0.04 eV, of values near zero (0.01 eV without RPBE)"}, "top_above_the_free_molecule_eV": {"rev-vdW-DF2": -0.42, "r²SCAN+rVV10": -0.39, "optB88-vdW": -0.44, "RPBE": -0.01, "range": "0.43 eV, 137% of their mean size (0.05 eV without RPBE)", "signs": "too near zero to tell"}, "reaction_energy_eV": {"rev-vdW-DF2": -2.22, "r²SCAN+rVV10": -2.44, "optB88-vdW": -2.29, "RPBE": -2.21, "range": "0.23 eV, 10% of their mean size (0.22 eV without RPBE)", "signs": "agree"}, "rates": {"about": "By transition-state theory, at kT/h over the highest in free energy of the top and the two sides, with no tunnelling, diffusion or count of equivalent paths. Where two fragments meet, a constant is per site, and is to be multiplied by both coverages. The adsorbate's atoms vibrate harmonically on a rigid slab, with imaginary modes and those under 50 cm⁻¹ raised to that, which understates the entropy of what is loosely bound.", "°C": [200, 300, 400], "forward": {"rev-vdW-DF2_zero_point_change_to_the_top_eV": -0.02, "rev-vdW-DF2_prefactor_over_the_top_at_300_°C_per_s": "2.1e+12", "log10_rate_constant_per_s": {"rev-vdW-DF2": [12.3, 12.3, 12.4], "r²SCAN+rVV10": [12.4, 12.4, 12.4], "optB88-vdW": [12.3, 12.3, 12.3], "RPBE": [12.0, 12.1, 12.2], "range": [0.4, 0.3, 0.2], "range_without_RPBE": [0.1, 0.1, 0.1]}}, "backward": {"rev-vdW-DF2_zero_point_change_to_the_top_eV": -0.05, "rev-vdW-DF2_prefactor_over_the_top_at_300_°C_per_s": "6.7e+12", "log10_rate_constant_per_s": {"rev-vdW-DF2": [-10.5, -6.4, -3.5], "r²SCAN+rVV10": [-12.8, -8.3, -5.1], "optB88-vdW": [-11.3, -7.1, -4.1], "RPBE": [-10.7, -6.6, -3.7], "range": [2.3, 1.9, 1.6], "range_without_RPBE": [2.3, 1.9, 1.6]}}, "from_the_gas": {"about": "Of an ideal gas that is trapped at every collision, and then either leaves or takes this step, on 15 sites a nm².", "collisions_per_site_and_s_at_10_Pa": [7100.0, 6500.0, 6000.0], "log10_chance_per_collision": {"rev-vdW-DF2": [0.0, 0.0, 0.0], "r²SCAN+rVV10": [0.0, 0.0, -0.1], "optB88-vdW": [0.0, 0.0, 0.0], "RPBE": [-2.2, -2.2, -2.1], "range": [2.2, 2.2, 2.1], "range_without_RPBE": [0.0, 0.0, 0.1]}}}, "in_rev-vdW-DF2": {"apart": {"HI*": "I to 1 Al", "H*": "H to 1 Al", "I*": "I to 2 Al"}, "along_the_path": {"before": {"eV_against_the_top_on_the_structures_mesh": -0.02, "parting_I1–H2_Å": 1.71, "bonded": "I to 1 Al"}, "top": {"eV_against_the_top_on_the_structures_mesh": 0.0, "parting_I1–H2_Å": 1.71, "bonded": "I to 1 Al"}, "after": {"eV_against_the_top_on_the_structures_mesh": -1.75, "parting_I1–H2_Å": 3.57, "bonded": "I to 2 Al; H to 1 Al"}}, "at_the_top": {"bonds_to_the_slab_Å": {"I1–Al(s)": [2.86]}, "own_bonds_Å": {"I1–H2": 1.71}, "bader_charge_e": -0.23, "bader_charges_e": {"I1": -0.14, "H2": -0.09}, "work_function_eV": {"clean": 3.87, "with_it": 3.82}, "largest_move_of_a_slab_atom_Å": 0.15, "wavenumbers_cm-1": "62i 24 50 192 252 1490", "structure_Å": "I1 0.00 0.00 2.80; H2 0.29 -1.69 2.86; Al(s) -0.35 -0.53 0.01"}}, "notes": ["No barrier was sought between the gas and its adsorbed state."], "run_times": ["a search for a fragment's poses with the learned potential PET-MAD (92 atoms): 153 s on 16 vCPUs (AMD EPYC).", "a search for a step's saddles with the learned potential PET-MAD (92 atoms): 2,254 s on 16 vCPUs (Intel Xeon).", "rev-vdW-DF2 search for a saddle and its ends in our DFT code, with the learned potential PET-MAD choosing the steps, 2 runs (92 atoms): 143 to 1,604 s each on 16 vCPUs (AMD EPYC, Intel Xeon).", "rev-vdW-DF2 relaxation of a slab in our DFT code (90 atoms): 31 s on 16 vCPUs (AMD EPYC).", "rev-vdW-DF2 single point on a slab in our DFT code, with a search for lower electronic states, 3 runs (90 to 92 atoms): 43 to 650 s each on 16 vCPUs (Intel Xeon).", "r²SCAN+rVV10 single point on a slab in our DFT code, with a search for lower electronic states, 2 runs (90 to 92 atoms): 135 to 462 s each on 16 vCPUs (AMD EPYC, Intel Xeon).", "optB88-vdW single point on a slab in our DFT code, with a search for lower electronic states, 2 runs (90 to 92 atoms): 32 to 35 s each on 16 vCPUs (AMD EPYC).", "RPBE single point on a slab in our DFT code, with a search for lower electronic states, 2 runs (90 to 92 atoms): 32 to 42 s each on 16 vCPUs (AMD EPYC).", "searches for saddles and their ends with a learned potential, and not DFT (92 atoms): 32 s on one shared H100.", "rev-vdW-DF2 force constants of an adsorbate by finite differences in our DFT code (92 atoms): 340 s on 16 vCPUs (Intel Xeon)."]}